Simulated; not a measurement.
{"formula": "TeS2", "space_group": "C2", "property": "relaxed structure and formation energy", "method": {"name": "r²SCAN+rVV10", "program": "dft", "known_error": "On crystals of molecules or chains in our tests, it missed measured formation enthalpies by 0.07 eV per atom and volumes by 3% on average. Its competing phases and elements may have used one too. Put on one zero, their energies agreed within 0.13 meV per atom in nine of ten, but about one magnetic run in fifty ended in another state."}, "notes": ["A learned potential took the relaxation's first steps, and DFT finished it. No distortion of lower symmetry was looked for, except any that an order of spins or orbitals brings, so the crystal may be unstable against one.", "The values with spin–orbit coupling rest on a further run, with no atom moved. All the others leave it out.", "The hull is built from a list of measured and predicted phases of these elements, in the same method. Most of those were relaxed by a learned potential and then loosely by DFT, which in a few left the potential's cell as it was.", "The formation energy is relative to trigonal Te and orthorhombic S₈.", "Our list of phases has no other structure of this formula, so none was compared.", "The gap in r²SCAN+rVV10 is typically 20 to 30% too narrow, by our tests."], "structure": {"cell": {"a": 7.885, "b": 4.171, "c": 4.919, "beta": 89.94}, "sites": [["Te", "2a", 0, 0, 0], ["S", "4c", 0.097, 0.6262, 0.6438]], "relaxed_in": "r²SCAN+rVV10", "before_relaxation": {"source": "a guess, made by putting other elements into another crystal's structure, and relaxing or resizing it with learned potentials", "space_group": "C2", "cell": {"a": 8.192, "b": 4.41, "c": 4.933, "beta": 90.83}, "sites": [["Te", "2a", 0, 0, 0], ["S", "4c", 0.0916, 0.6489, 0.6484]]}}, "values": {"formation_energy_eV_per_atom": 0.052, "energy_above_hull_meV_per_atom": 52, "cohesive_energy_eV_per_atom": 2.83, "band_gap_eV": 1.31, "gap_is_direct": false, "least_direct_gap_eV": 1.67, "density_g_per_cm3": 3.94, "volume_Å3_per_atom": 26.97, "magnetic_order": "none", "formation_energy_with_spin_orbit_eV_per_atom": 0.053, "band_gap_with_spin_orbit_eV": 1.22, "least_direct_gap_with_spin_orbit_eV": 1.61, "dimensions_of_bonding": 1, "is_polar": true, "nearest_neighbours_Å": {"S–S": 2.08, "Te–S": 2.47}, "neighbours": {"Te": "2 S at 2.47 Å (102° apart)", "S": "1 S at 2.08 Å and 1 Te at 2.47 Å (S–S–Te 105°)"}, "lowest_mixture_of_other_formulas": [{"formula": "S", "share_of_atoms": 0.667}, {"formula": "Te", "share_of_atoms": 0.333}], "energy_above_that_mixture_meV_per_atom": 52}, "notes_on_the_results": {"notes": ["The strongest bonds, judged by their lengths, form chains, and the shortest contact between those is Te–S at 3.24 Å.", "No moments survive from a start with parallel spins.", "The band gap is indirect, from a point near k = (0.62, 0.42, 0.45) to a point near k = (0.1, 0, 0.43). The least direct gap lies at a point near k = (0.9, 0.37, 0.48). Here k is in the reciprocal axes of the conventional cell."]}, "run_times": {"relaxation_and_ground_state": ["The learned potential PET-MAD, first guess at the structure, which DFT may not use (3 atoms): 12 s on 4 vCPUs (AMD EPYC).", "r²SCAN+rVV10 single point, 2 runs (3 atoms): 3 s (72 k-points) and 9 s (5×5×5 k-mesh, spin-polarised) on 4 vCPUs (AMD EPYC).", "r²SCAN+rVV10 relaxation, 2 runs (3 atoms): 9 s (120 k-points, 6 steps) and 14 s (5×5×5 k-mesh, 10 steps) on 4 vCPUs (AMD EPYC).", "r²SCAN+rVV10 relaxation (3 atoms, 486 k-points, 6 steps): 10 s on 16 vCPUs (AMD EPYC).", "r²SCAN+rVV10 single point with band energies, 3 runs (3 atoms, 120 k-points): from 5 s (bands at 53 k-points) to 6 s (bands at 207 k-points) on 4 vCPUs (AMD EPYC), summing to 16 s.", "r²SCAN+rVV10+SOC single point with band energies (3 atoms, 72 k-points, bands at 14 k-points): 8 s on 4 vCPUs (AMD EPYC).", "Together these used 7.4 vCPU-minutes."]}}